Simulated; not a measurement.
{"formula": "CsBa2BiO5", "space_group": "Immm", "property": "spin–orbit splittings at the band edges", "method": {"name": "r²SCAN with spin–orbit coupling", "program": "dft", "known_error": "In our tests on 11 semiconductors with no atom heavier than tellurium, r²SCAN's split-off energies were typically 5% under the measured ones (in Carrier and Wei, arXiv:cond-mat/0403409), while its gaps are usually too narrow, and its spin splittings have had only one test against measurement (Sakano et al., arXiv:1205.3005)."}, "notes": ["The bands, and so the gap, were made self-consistent with spin–orbit coupling, with no atom moved.", "The crystal has an inversion, which with time reversal keeps every level twofold, so no band's spins are split.", "Coordinates of k are in the reciprocal axes of the conventional cell.", "The remaining notes are on the crystal's structure and ground state.", "The gap in r²SCAN is typically 20 to 30% too narrow, by our tests."], "values": {"r²SCAN_gap_without_the_coupling_eV": 1.9, "r²SCAN_gap_with_the_coupling_eV": 1.93, "valence_top_at": "near k = (0, 0.54, 0)", "conduction_bottom_at": "Γ", "valence_spin_splitting_meV": 0, "valence_spin_splitting_coefficient_α_eV_Å": 0, "conduction_spin_splitting_meV": 0, "conduction_spin_splitting_coefficient_α_eV_Å": 0}, "structure": {"cell": {"a": 4.344, "b": 6.692, "c": 12.056}, "sites": [["Cs", "2a", 0, 0, 0], ["Ba", "4j", 0.5, 0, 0.2745], ["Bi", "2c", 0.5, 0.5, 0], ["O", "2d", 0.5, 0, 0.5], ["O", "8l", 0, 0.2117, 0.3698]], "relaxed_in": "r²SCAN", "starting_structure": "a guess, made by putting other elements into another crystal's structure, and relaxing or resizing it with learned potentials"}, "ground_state": {"method": "r²SCAN", "program": "dft", "energy_above_hull_meV_per_atom": 0, "magnetic_order": "none"}, "notes_on_the_results": {"notes": ["Without the coupling, neither edge is a threefold level that lies clear of the other bands, so no split-off energy is given."]}, "run_times": {"this_property": ["r²SCAN+SOC single point with band energies (9 atoms, 48 k-points, with a search for the band edges over many further k-points): 9 s on 16 vCPUs (AMD EPYC)."]}}